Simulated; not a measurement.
{"formula": "Li2MgSi", "space_group": "P-43m", "property": "lattice thermal conductivity", "of": {"temperature_K": 300}, "method": {"name": "the phonons' Boltzmann equation with three-phonon, four-phonon and isotope scattering, and wave-like tunnelling between branches, on forces from r²SCAN", "program": "The DFT code, phono3py 4.13 and FourPhonon 1.3, with our own scripts for the force constants", "known_error": "In our test of r²SCAN near 300 K on 7 crystals with such strongly damped phonons, it was typically a factor of 1.4 from the measured value, and mostly too low."}, "notes": ["The crystal is taken as perfectly ordered, and any mixing of its elements on one kind of site, as in a solid solution, would usually lower the conductivity, and greatly if their masses differ widely.", "The conductivity is a mean over directions, for the perfect lattice as it is at 0 K, whether or not that survives to this temperature.", "The force constants were fitted to the forces in 54 randomly displaced supercells, with Born charges found by perturbation theory with r²SCAN.", "The strongest bonds set the cubic forces' share, which says little of a loosely held atom.", "The carriers' medians are weighted by the heat that each mode carries, and that of the free path needn't be the product of the other two. These medians follow whichever modes still carry the heat, so more scattering can raise them.", "Branches are counted from the lowest at each wavevector.", "The phonons' mesh has 343 wavevectors, and a listed mode's share of the heat is that of all its equivalent wavevectors together. The modes nearest Γ also stand for the longer waves that the mesh misses, so their shares, and those of the lowest frequencies, depend on the mesh.", "Tunnelling between branches is in the conductivity, and is left out of the shares of the heat and of the medians.", "An element's sites are numbered in the order in which the structure lists them.", "Wavevectors q are in the reciprocal axes of the conventional cell.", "The remaining notes are on the crystal's structure and ground state.", "A real form can lie above another if it is made at high pressure or temperature. DFT can also misrank two forms, as r²SCAN puts rutile above anatase, and hcp Co above bcc."], "caution": "Some of these results are doubtful; see the notes after them.", "values": {"conductivity_W_per_m_K": 3.5, "isotopically_pure_conductivity_W_per_m_K": 3.5, "conductivity_in_100_nm_grains_W_per_m_K": 3.0, "frequency_below_which_heat_is_carried_in_100_nm_grains_cm-1": {"50%": 93, "90%": 222}, "percent_of_heat_by_the_lowest_three_branches_in_100_nm_grains": 61, "lattice_thermal_diffusivity_mm2_per_s": 1.6, "isochoric_heat_capacity_MJ_per_m3_K": 2.25, "heat_carriers": {"median_free_path_nm": 14, "median_speed_km_per_s": 4.7, "median_lifetime_ps": 3.2, "percent_of_heat_capacity_that_carries_half_the_heat": 0.91}, "frequency_below_which_heat_is_carried_cm-1": {"50%": 84, "90%": 213}, "percent_of_heat_by_frequency_cm-1": {"0 to 50": 14, "50 to 100": 47, "100 to 150": 19, "150 to 200": 7, "200 to 250": 7, "250 to 300": 3, "over 300": 3}, "percent_of_heat_by_branch": {"1": 28, "2": 17, "3": 23, "4": 2, "5": 1, "6": 5, "7 to 48": 23}, "modes_that_carry_the_most_heat": [{"branch": 3, "at": "q = (1/7, 0, 0)", "equivalent_wavevectors": 6, "frequency_cm-1": 50, "speed_km_per_s": 6.6, "lifetime_ps": 15, "percent_of_heat": 12.3}, {"branch": 3, "at": "q = (1/7, 1/7, 0)", "equivalent_wavevectors": 12, "frequency_cm-1": 84, "speed_km_per_s": 7.3, "lifetime_ps": 3.3, "percent_of_heat": 5.7}, {"branch": 1, "at": "q = (2/7, 1/7, 0)", "equivalent_wavevectors": 24, "frequency_cm-1": 67, "speed_km_per_s": 5.0, "lifetime_ps": 4.5, "percent_of_heat": 5.6}, {"branch": 2, "at": "q = (1/7, 1/7, 0)", "equivalent_wavevectors": 12, "frequency_cm-1": 61, "speed_km_per_s": 5.6, "lifetime_ps": 5.0, "percent_of_heat": 5.0}, {"branch": 1, "at": "q = (1/7, 0, 0)", "equivalent_wavevectors": 6, "frequency_cm-1": 43, "speed_km_per_s": 5.6, "lifetime_ps": 7.9, "percent_of_heat": 4.7}, {"branch": 2, "at": "q = (1/7, 0, 0)", "equivalent_wavevectors": 6, "frequency_cm-1": 43, "speed_km_per_s": 5.6, "lifetime_ps": 7.9, "percent_of_heat": 4.7}, {"branch": 1, "at": "q = (1/7, 1/7, 0)", "equivalent_wavevectors": 12, "frequency_cm-1": 37, "speed_km_per_s": 3.3, "lifetime_ps": 13, "percent_of_heat": 4.5}, {"branch": 2, "at": "q = (2/7, 1/7, 0)", "equivalent_wavevectors": 24, "frequency_cm-1": 93, "speed_km_per_s": 4.8, "lifetime_ps": 2.3, "percent_of_heat": 2.7}], "heat_capacity_weighted_anharmonic_linewidth_percent_of_frequency": 4.2, "cubic_forces_at_classical_thermal_displacements_percent_of_harmonic": 21, "four_phonon_percent_of_heat_carrying_phonons_scattering": 11, "tunnelling_percent_of_conductivity": 22}, "structure": {"cell": {"a": 6.348}, "sites": [["Li", "1a", 0, 0, 0], ["Li", "3d", 0.5, 0, 0], ["Li", "4e", 0.227, 0.227, 0.227], ["Mg", "1b", 0.5, 0.5, 0.5], ["Mg", "3c", 0, 0.5, 0.5], ["Si", "4e", 0.7526, 0.7526, 0.7526]], "relaxed_in": "r²SCAN", "starting_structure": "a calculated one from the Materials Project"}, "ground_state": {"method": "r²SCAN", "program": "dft", "energy_above_hull_meV_per_atom": 7, "magnetic_order": "none"}, "notes_on_the_results": {"notes": ["The conductivity would be 10% higher without four-phonon scattering, and unchanged in the relaxation-time approximation.", "Our own correction for the longest sound waves, which phono3py's mesh samples poorly, gives 13% of the conductivity.", "The grains' walls are taken to scatter every phonon. The conductivity in grains includes 0.76 W/(m K) of tunnelling, which was calculated again with the walls' scattering added to the modes' widths.", "Tunnelling isn't calculated again for the mean values without four-phonon scattering and with one isotope of each element, but is held at 0.77 W/(m K).", "By the fitted force constants, the lowest optical mode at Γ is 98 cm⁻¹, with 39% of its kinetic energy on Li (33% on Li3), 34% on Mg (34% on Mg2) and 26% on Si; and the lowest mode of the waves that double the cell, at M, is 89 cm⁻¹, with 36% of its kinetic energy on Li (26% on Li3), 34% on Mg (34% on Mg2) and 30% on Si. A mode can be low because its atoms are heavy, so these shares needn't show which atom is held most loosely.", "At 300 K its phonons are strongly damped. Heat then also shifts their frequencies, which is left out, and can change the value by a third or more.", "A separate calculation of its harmonic spectrum, by frozen waves, found no imaginary mode at its own wavevectors.", "The remaining notes are on the crystal's structure and ground state.", "The crystal lies 7 meV per atom above another structure of this formula, one from our own calculations in space group P6_3mc.", "In r²SCAN, a gap as narrow as this crystal's is often half the real one, or less."]}, "run_times": {"this_property": ["Drawing of randomly displaced supercells: 1 s on 4 vCPUs (AMD EPYC).", "r²SCAN single point, 58 runs: from 9 s (48 atoms, 3×3×3 k-mesh) to 43 s (80 atoms, 48 k-points) on 16 vCPUs (AMD EPYC), summing to 18 min.", "r²SCAN DFPT permittivity and Born charges with their ground state (16 atoms, 256 k-points, 18×18×18 k-mesh for the density and further k-points of its own for the field's response): 50 s on 16 vCPUs (AMD EPYC).", "phono3py and FourPhonon, phonon Boltzmann transport with three-phonon scattering and randomly sampled four-phonon processes, after a fit of force constants to given forces (16 atoms, 343 three-phonon q-points): 78 s on 16 vCPUs (AMD EPYC).", "Together these used 5.4 vCPU-hours."]}}